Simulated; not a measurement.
{"formula": "YPt5Al2", "space_group": "I4/mmm", "property": "surface energy and work function", "of": {"face": "(1 0 3)", "terminations": ["Pt, with Al at 1.03 Å beneath it as cut", "Pt, with Pt at 0.21 Å and Al at 1.03 Å beneath it as cut"]}, "method": {"name": "r²SCAN on a slab", "program": "dft", "known_error": "In our r²SCAN tests, work functions were 0.2 eV too low on average and up to 0.7 (37 faces of 16 crystals), and five elements' mean surface energies within 21% of measurement; compounds' are untested."}, "notes": ["The surface stress is rough: in our test on one face of a metal, it went from 0.8 to 1.9 N/m with the mesh and the thickness.", "The cut isn't flat, but goes round some atoms.", "The cut breaks 25.1 Pt–Pt (2.89 to 2.99 Å), 20.1 Y–Pt (2.89 to 2.99 Å), 10.1 Pt–Al (2.57 to 2.61 Å) and 5.0 Al–Al (2.89 Å) bonds per nm², for the two new faces together.", "The slab's two sides differ, so its energy and stress are their means, and any pair of numbers is in the order of the terminations.", "The slab is bare and stoichiometric. A learned potential (PET-OMat) chose its cut and starting positions, from which r²SCAN relaxed it, with its middle held. A reconstruction may have been missed, and no other thickness was tried.", "The values leave out spin–orbit coupling."], "values": {"mean_surface_energy_J_per_m2": 1.95, "work_function_eV": [4.17, 4.7], "mean_tensile_surface_stress_averaged_over_directions_N_per_m": 1.8, "outer_atoms_move_out_from_slab_middle_A": [{"Pt": -0.34}, {"Pt": -0.3}]}, "structure": {"cell": {"a": 4.092, "c": 15.086}, "sites": [["Y", "2a", 0, 0, 0], ["Pt", "2b", 0, 0, 0.5], ["Pt", "8g", 0, 0.5, 0.1443], ["Al", "4e", 0, 0, 0.2522]], "relaxed_in": "r²SCAN", "starting_structure": "a calculated one from the Materials Cloud three-dimensional crystals database, as copied in the data set Massive Atomic Diversity", "slab": {"atoms": 32, "thickness_A": 12.7, "surface_cell": {"a": 4.09, "b": 9.94, "gamma": 101.9}}}, "ground_state": {"method": "r²SCAN", "program": "dft", "energy_above_hull_meV_per_atom": 0, "magnetic_order": "none"}, "notes_on_the_results": {"notes": ["Another cut of this face gives 1.95 J/m², as the mean of its two sides.", "Another cut of this face gives 1.97 J/m²."]}, "run_times": {"this_property": ["The learned potential PET-OMat, first guess at the structure, which DFT may not use (8 atoms): 9 s on 4 vCPUs (Intel Xeon).", "The learned potential PET-OMat, screening and relaxations of candidate slabs, 4 runs (at most 112 atoms): from 30 s (1 face) to 4.0 min (14 faces) on 16 vCPUs (AMD EPYC), summing to 5.9 min.", "r²SCAN relaxation in a fixed cell, 7 runs (cell with vacuum): from 16 s (16 atoms, 81 k-points, 4 steps) to 1.9 min (32 atoms, 36 k-points, 4 steps) on 16 vCPUs (AMD EPYC), summing to 9.7 min.", "r²SCAN single point, 4 runs: from 38 s (16 atoms, 196 k-points, cell with vacuum) to 2.0 min (8 atoms, 1,764 k-points) on 4 vCPUs (AMD EPYC), summing to 5.3 min.", "r²SCAN single point, 8 runs: from 49 s (16 atoms, 833 k-points) to 2.3 min (64 atoms, 42 k-points, cell with vacuum) on 16 vCPUs (AMD EPYC), summing to 13 min.", "Together these used 8.1 vCPU-hours.", "These runs were for 7 cuts of its faces together."]}}